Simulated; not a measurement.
{"formula": "Mg2CuSn", "space_group": "P2_1/m", "property": "Bader charges", "method": {"name": "r²SCAN, with Bader's analysis of the density", "program": "our DFT code", "known_error": "In our tests on over 100 crystals, our DFT code's and VASP's mean charges of an element differed by 0.01 e in the median, and by about 0.3 e at most, in perchlorates, where our DFT code's match a calculation with all the electrons."}, "notes": ["A Bader charge is not an oxidation state: in a salt it's usually smaller, and in an alloy it also counts how the atoms share the space.", "Our own script averages the atoms' charges, and gives any maximum of the density on a bond between two like atoms of a non-metal or metalloid to those atoms.", "Electrons between the atoms, as in an electride, count as an atom's unless the density has a maximum there.", "The values leave out spin–orbit coupling."], "structure": {"cell": {"a": 5.611, "b": 4.368, "c": 6.906, "beta": 112.46}, "sites": [["Mg", "2e", 0.1335, 0.25, 0.4208], ["Mg", "2e", 0.248, 0.25, 0.911], ["Cu", "2e", 0.6178, 0.25, 0.3239], ["Sn", "2e", 0.6791, 0.25, 0.7691]], "relaxed_in": "r²SCAN", "starting_structure": "a calculated one from the Alexandria database"}, "values": {"mean_charges_e": {"Mg": 1.51, "Cu": -1.53, "Sn": -1.5}, "mean_basin_volumes_Å3": {"Mg": 7.2, "Cu": 27.1, "Sn": 36.7}}, "ground_state": {"method": "r²SCAN", "program": "our DFT code", "energy_above_hull_meV_per_atom": 114, "magnetic_order": "none"}, "run_times": {"this_property": ["Our DFT code, r²SCAN single point with Bader charges (8 atoms, 560 k-points): 12 s on 16 vCPUs (AMD EPYC)."]}}